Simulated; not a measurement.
{"formula": "BaTiOF4", "space_group": "Pbcm", "property": "core-level binding energy in X-ray photoemission", "of": {"line": "Ti 2p3/2"}, "method": {"name": "HSE06 without the valence electrons' spin–orbit coupling, with a core electron taken out of one atom in a supercell of 112 atoms, and the valence electrons relaxed (ΔSCF)", "program": "dft", "known_error": "In our tests without moments, this calculation in HSE06 missed 25 measured lines of B to Ti by 0.45 eV on average, mostly on the low side."}, "notes": ["The hole leaves the supercell charged. The DFT code adds 0.57 eV for its periodic images, with the electrons' permittivity of 2.7 to 3.4 that it gives in r²SCAN.", "Counted from the valence band's top, an energy tells as much of that top as of the atom's charge, and a spectrum that is counted from the Fermi level would lie higher.", "The energies are the calculation's own, with no measured line to set their scale. In the supercell, the DFT code's search for a lower state of the electrons was off. Satellites, vibrations and surfaces are left out.", "The remaining notes are on the crystal's structure and ground state.", "In a wide-gap oxide of Ti, V, Nb, Ta, Mo or W, the gap in r²SCAN is typically 0 to 15% below the measured edge of absorption, by our tests."], "structure": {"cell": {"a": 5.152, "b": 13.741, "c": 5.532}, "sites": [["Ba", "4d", 0.2415, 0.0932, 0.25], ["Ti", "4d", 0.186, 0.8232, 0.25], ["O", "4c", 0.9533, 0.25, 0], ["F", "4d", 0.1023, 0.4134, 0.25], ["F", "4d", 0.4905, 0.2647, 0.25], ["F", "8e", 0.3188, 0.5816, 0.5126]], "relaxed_in": "r²SCAN", "starting_structure": "a measured one from the Crystallography Open Database"}, "values": {"binding_energy_from_the_valence_band_top_eV": 455.74, "counted_from": "the valence band's top"}, "ground_state": {"method": "r²SCAN", "program": "dft", "energy_above_hull_meV_per_atom": 0, "magnetic_order": "none"}, "notes_on_the_results": {"notes": ["The same calculation in plain r²SCAN gives 458.54 eV. Part of that difference is the core's own, and alike in all of the element's crystals."]}, "run_times": {"this_property": ["HSE06 single point (28 atoms, 16 k-points): 28 s on 16 vCPUs (AMD EPYC).", "r²SCAN DFPT permittivity and Born charges with their ground state (28 atoms, 24 k-points, further k-points of its own for the field's response): 29 s on 16 vCPUs (AMD EPYC).", "pydefect, image-charge correction: 2 s on 4 vCPUs (AMD EPYC).", "HSE06 ΔSCF core-level binding energy from a ground state and a spin-polarised core-hole run (112 atoms, 4 k-points): 68 min on 32 vCPUs (Intel Xeon).", "r²SCAN single point (28 atoms, 16 k-points): 11 s on 4 vCPUs (AMD EPYC).", "r²SCAN ΔSCF core-level binding energy from a ground state and a spin-polarised core-hole run (112 atoms, 4 k-points): 3.0 min on 16 vCPUs (AMD EPYC).", "Together these used 37 vCPU-hours."]}}